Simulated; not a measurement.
{"formula": "TbInO3", "space_group": "P6_3cm", "property": "relaxed structure and ground state", "method": {"name": "revPBE", "program": "our DFT code", "in_general": "The crystal is relaxed with density functional theory in our DFT code, a plane-wave PAW code, using revPBE, a GGA functional, with spin. DFT starts from a learned potential's guess (PET-MAD or PET-OMat) where that lies near the starting structure, and from the starting structure too where the guess goes far. A few collinear magnetic orders are tried wherever a moment survives, and the relaxation keeps the starting symmetry unless such an order lowers it. All this is at 0 K, for perfectly ordered crystals, without zero-point energy, spin–orbit coupling, a Hubbard U or long-range dispersion forces.", "caveats": ["Holding 4f in the core can leave false steps in formation energy against La and Lu, which keep it in the valence. We haven't measured them in revPBE. A frozen 4f shell overstates the lanthanides' contraction. In our r²SCAN tests against measured cells, insulators' volumes were typically 2% too large with Pr or Nd and 1 to 2% too small with Dy to Tm, against 0.5% too large with Y, La or Lu.", "Tb's filled 4f level can really lie above the anions' bands, and narrow the gap greatly. Tb₂O₃'s measured optical gap is 3.8 eV (quoted by Gillen et al., arXiv:1208.0503), while in our test HSE06 gave 5.1 with that shell frozen.", "Our PAW files hold the 4f electrons of Tb in the core, as those of a trivalent ion, so its 4f moments and levels are left out unless a method treats that shell by name."]}, "notes": ["Tb is calculated as trivalent, with its 4f electrons held in the core, so their moment and levels are left out. Its PAW file is pslibrary's, regenerated by Quantum ESPRESSO 7.5's atomic code with an added f projector that was set by agreement with VASP."], "values": {"volume_Å3_per_atom": 14.82, "density_g_per_cm3": 7.21, "formation_energy_eV_per_atom": -2.401, "band_gap_eV": 2.04, "least_direct_gap_eV": 2.16, "magnetic_order_without_4f_moments": "none"}, "structure": {"cell": {"a": 6.42, "c": 12.451}, "sites": [["Tb", "2a", 0, 0, 0], ["Tb", "4b", "1/3", "2/3", 0.0364], ["In", "6c", 0.3336, 0, 0.2704], ["O", "2a", 0, 0, 0.3029], ["O", "4b", "1/3", "2/3", 0.2412], ["O", "6c", 0.3062, 0, 0.099], ["O", "6c", 0.362, 0, 0.4398]], "relaxed_in": "revPBE", "starting_structure": "a measured one from the Crystallography Open Database", "before_relaxation": {"space_group": "P6_3cm", "cell": {"a": 6.309, "c": 12.307}, "sites": [["Tb", "2a", 0, 0, 0], ["Tb", "4b", "1/3", "2/3", 0.0321], ["In", "6c", 0.334, 0, 0.2688], ["O", "2a", 0, 0, 0.3], ["O", "4b", "1/3", "2/3", 0.246], ["O", "6c", 0.317, 0, 0.1001], ["O", "6c", 0.3654, 0, 0.4367]]}}, "measured": ["Measured at an unlisted temperature: a = 6.309 Å and c = 12.307 Å (Min et al., Crystals, 2023; COD 1568586). The relaxed volume is 4.8% larger. In the measured cell, the relaxed fractional coordinates put every atom within 0.08 Å of its measured place."], "notes_on_the_results": {"notes": ["Relaxed TbInO₃: space group P6_3cm, 30 atoms in the primitive cell, 14.82 Å³ per atom, 7.21 g/cm³", "Neighbours: Tb1 and Tb2 have 7 O at 2.32 to 2.55 Å. In has 5 O at 2.12 to 2.18 Å [InO₅ trigonal bipyramid]. O1 and O2 have 3 In at 2.17 to 2.18 Å and 1 Tb at 2.45 to 2.55 Å. O3 and O4 have 1 In at 2.12 to 2.14 Å and 3 Tb at 2.32 to 2.44 Å. The shortest Tb–In distance is 3.57 Å, In–In 3.71 Å and Tb–Tb 3.71 Å.", "Formation energy: −2.401 eV per atom, from hcp Tb (space group P6_3/mmc), tetragonal In (space group I4/mmm) and O₂ molecules.", "Holding 4f in the core can leave false steps in formation energy against La and Lu, which keep it in the valence. We haven't measured them in revPBE. A frozen 4f shell overstates the lanthanides' contraction. In our r²SCAN tests against measured cells, insulators' volumes were typically 2% too large with Pr or Nd and 1 to 2% too small with Dy to Tm, against 0.5% too large with Y, La or Lu. Tb's filled 4f level can really lie above the anions' bands, and narrow the gap greatly. Tb₂O₃'s measured optical gap is 3.8 eV (quoted by Gillen et al., arXiv:1208.0503), while in our test HSE06 gave 5.1 with that shell frozen.", "Magnetism: no moments survive from a start with parallel spins. Tb's 4f moment is left out, since its 4f electrons are held in the core.", "Band gap (revPBE): 2.04 eV, indirect, from a point near k = (0.39, 0, 0) to Γ. The least direct gap is 2.16 eV, at Γ. Here k is in the reciprocal axes of the conventional cell."]}, "run_times": {"this_calculation": ["The learned potential PET-OMat, first guess at the structure, which DFT may not use (30 atoms): 9 s on 4 vCPUs (AMD EPYC).", "Our DFT code, revPBE single point, 2 runs (30 atoms): 27 s (108 k-points) and 73 s (32 k-points, spin-polarised) on 4 vCPUs.", "Our DFT code, revPBE relaxation (30 atoms, 32 k-points, 8 steps): 95 s on 4 vCPUs (AMD EPYC).", "Our DFT code, revPBE single point with band energies (30 atoms, 32 k-points, bands at 40 k-points): 17 s on 16 vCPUs (AMD EPYC).", "Our DFT code, revPBE single point with band energies (30 atoms, 32 k-points, bands at 13 k-points): 23 s on 4 vCPUs (AMD EPYC).", "Together these used 20 vCPU-minutes."]}}